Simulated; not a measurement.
{"film": "amorphous In–Ga–Zn oxide (In:Ga:Zn = 3:1:2)", "atoms_in_a_cell": {"In": 36, "Ga": 12, "Zn": 24, "O": 96}, "method": "Plane-wave PAW calculations in our DFT code, on periodic amorphous cells of about 72 metal atoms, which a learned potential quenched and r²SCAN relaxed. The other methods are single points there, and the nuclei are at rest. DD-PBE0 has 1/ε∞ of exact exchange, and HISS is a double range-separated hybrid. DD-RSH-CAM has Thomas and Fermi's range here, counting the d shells, which isn't fitted to ε(q) as the published method's is. In the gaps that share is 0.26 and that range 1.28 Å⁻¹, while for ε∞ DD-PBE0's share is 1.11 over r²SCAN's ε∞ of the cell. The structures are from the one k-point (¼, ¼, ¼), and the levels and masses from a 2×2×2 mesh that includes Γ. Permittivities are by perturbation theory, with the field on a shifted 2×2×2 mesh. The middle of the smooth cutoff is at 540 eV, or 510 in the hybrids and 570 in TASK, and the ageing's trials were at 330.", "film's_making": "The film is modelled by 7 cubic, periodic and stoichiometric cells of 168 atoms, with no surface and no hydrogen of their own. A learned potential cooled each from a melt, at 10 K/ps from 1,900 to 700 K, at no pressure. 1 more of this film's cells was dropped for beginning to crystallise. r²SCAN relaxed the cells to zero pressure, though a cube keeps a shear stress of about 1 GPa, and aged them: it put a vacancy (neutral, and +2) or a proton at each O, or a hydride beside each metal atom, relaxed, undid that and relaxed again, and kept any form that was over 0.04 eV lower with no O–O or metal–metal bond. A wider search can still find lower ones. A sputtered or ALD film isn't made so, and its structure may differ.", "definitions": "The gap is from the highest filled level to the lowest empty one. The former is a localised tail state, so it isn't a Tauc gap. An edge's zero is the electrostatic potential within 0.5 Å of the O nuclei, less the free atom's, as a mean. It depends on the PAW datasets, so only changes between films in one method mean anything. Those aren't band offsets, since the zero moves with O's neighbours, as a core level does. The mass is the mean of three at the conduction band's minimum, with no carriers. The ions' part is harmonic and at fixed strain, and one soft mode can raise it greatly, so a film's is its cells' median. A metal atom is bonded to each O within 2.65 Å for In, 2.4 for Ga and 2.5 for Zn. The number of atoms that a state is spread over is the inverse of the sum of their shares' squares. Bragg strength is the mean of the three largest |⟨exp(ik·r)⟩|², and crystal-like atoms are counted by Steinhardt's q₆, each for the more ordered of the cations and the anions. A cell that passed 0.35 or 25% was dropped.", "known_errors": "In one cell of InGaZnO₄, Γ alone gave gaps within 0.05 eV (1.1%) of this mesh's in r²SCAN, TASK, HSE06, PBE0, DD-RSH-CAM and G₀W₀, and finer meshes raised r²SCAN's ε∞ by 0.4%. G₀W₀'s gap there, at Γ, was 21% wider from HSE06 than from r²SCAN. Before any ageing, eight cells of InGaZnO₄ that were three times as large had mean gaps at Γ 11 ± 4% narrower in r²SCAN and 7 ± 2% in HSE06 than eight of this size (with standard errors). So the gap isn't converged in size, probably since a larger cell holds a deeper tail state. In r²SCAN those cells were 1.3 ± 0.8% denser, and their mean bonds 0.1 to 0.2% longer. For ten cells drawn at random across the films, r²SCAN in VASP (at 600 eV, with its own PAW datasets) gave gaps at Γ 1.2 to 2.7% narrower than our DFT code's, and pressures of 0.8 to 1.1 GPa, which our DFT code's stiffnesses turn into 0.8 to 1.2% more volume. With harder datasets, at 750 eV and Γ alone, one of them had −0.6 GPa.", "lab_check": "Against measured films, r²SCAN's densities of InGaZnO₄, In₂O₃ and Ga₂O₃ were 2.3% off and the peaks of six bond lengths 0.9% (root mean squares), within our bars of 5 and 2%. Ten measured gaps, of eight compositions from In:Ga:Zn 1:0:1 to Ga₂O₃, were compared with the nearest of ours. On average HSE06's were 21% too narrow, which misses our bar of 15%, r²SCAN's 56%, TASK's 25% and those of G₀W₀ on r²SCAN 6%, while HISS's were 8% too wide, DD-PBE0's 9% and DD-RSH-CAM's 34%. A measured gap is an extrapolated onset, which leaves out the tail states that set these. HSE06's changes with composition were off by 18% of the measured changes (0.14 eV), within our bar of 50%. With no bar set, for InGaZnO₄ and Ga₂O₃ the root of DD-PBE0's ε∞ was 3 to 5% under the refractive index at 620 to 980 nm, and that ε∞ with the ions' part was 1 and 10% over the static permittivity. The masses and edges weren't checked.", "cell": 1, "structure_in_r²SCAN": {"cube's_side_Å": 12.9662, "positions_Å": ["In 11.411 12.351 2.892", "In 6.754 12.219 5.802", "In 12.532 2.876 10.949", "In 5.557 2.028 3.637", "In 4.882 11.111 8.866", "In 10.908 9.345 1.244", "In 9.987 11.912 6.385", "In 5.322 1.330 8.329", "In 4.028 7.881 6.771", "In 0.241 12.215 6.278", "In 6.171 8.398 10.017", "In 5.266 5.607 9.557", "In 7.127 5.064 4.165", "In 10.149 7.043 6.232", "In 2.378 7.065 9.480", "In 2.276 4.774 12.173", "In 1.185 8.129 12.596", "In 8.341 10.923 9.821", "In 8.934 10.066 3.570", "In 4.263 4.314 6.341", "In 9.571 3.858 5.894", "In 3.532 9.699 1.704", "In 3.594 11.699 5.853", "In 2.226 1.869 6.848", "In 4.924 2.587 11.694", "In 10.075 6.800 2.928", "In 5.971 9.122 4.706", "In 0.749 10.554 1.509", "In 10.532 2.041 0.386", "In 11.521 9.728 8.161", "In 3.995 6.732 3.615", "In 0.426 12.414 9.593", "In 6.034 11.895 2.691", "In 6.858 7.632 1.917", "In 12.127 5.409 0.649", "In 2.088 0.516 3.269", "Ga 7.083 6.512 7.241", "Ga 0.665 0.445 0.089", "Ga 10.358 4.265 8.824", "Ga 8.675 1.248 8.217", "Ga 12.360 4.956 4.726", "Ga 8.946 11.755 0.215", "Ga 12.123 6.827 10.163", "Ga 3.048 10.116 11.123", "Ga 1.692 4.207 2.567", "Ga 7.569 2.966 10.386", "Ga 0.529 7.361 6.400", "Ga 10.584 0.047 10.631", "Zn 0.468 7.339 2.890", "Zn 7.320 1.798 0.752", "Zn 3.160 0.301 10.783", "Zn 10.175 3.235 3.087", "Zn 6.025 10.291 12.620", "Zn 6.834 5.737 12.127", "Zn 8.590 8.422 12.373", "Zn 11.862 1.902 7.829", "Zn 4.528 6.998 0.050", "Zn 7.897 9.433 7.231", "Zn 11.463 9.879 11.336", "Zn 3.949 0.050 0.905", "Zn 2.001 9.561 4.356", "Zn 11.862 9.343 4.703", "Zn 2.695 3.482 9.448", "Zn 1.932 9.940 7.729", "Zn 8.715 4.838 1.105", "Zn 9.100 7.360 9.436", "Zn 0.492 4.541 7.812", "Zn 9.776 5.022 11.502", "Zn 6.371 12.919 11.430", "Zn 8.696 0.448 3.100", "Zn 12.890 2.061 4.671", "Zn 4.879 4.323 1.514", "O 9.698 12.048 4.268", "O 1.437 0.234 7.896", "O 7.636 12.878 1.386", "O 1.327 0.042 11.381", "O 6.829 8.644 0.124", "O 4.537 7.950 1.825", "O 2.120 0.495 1.200", "O 6.912 9.862 2.937", "O 11.894 1.131 9.902", "O 8.304 0.160 6.803", "O 0.362 10.716 8.381", "O 4.930 9.924 10.967", "O 12.594 9.543 12.901", "O 9.840 2.583 7.648", "O 10.761 5.878 4.639", "O 1.944 7.959 7.419", "O 10.409 5.157 7.243", "O 9.032 0.053 9.616", "O 6.108 7.047 3.862", "O 9.117 8.427 1.941", "O 9.539 10.537 8.053", "O 2.704 6.743 12.544", "O 7.172 6.625 9.140", "O 0.571 8.215 4.686", "O 9.820 10.000 12.467", "O 6.253 4.192 10.869", "O 11.513 11.470 10.285", "O 11.665 10.655 6.085", "O 1.709 10.771 5.846", "O 5.691 5.177 7.551", "O 2.409 3.909 7.615", "O 0.488 5.427 3.332", "O 3.286 5.224 10.148", "O 5.929 12.728 9.601", "O 7.182 2.243 8.716", "O 8.758 3.046 0.499", "O 8.767 7.758 7.527", "O 4.573 0.515 12.154", "O 8.290 8.827 10.459", "O 11.501 0.177 7.080", "O 6.720 10.077 8.701", "O 3.618 6.130 5.605", "O 2.463 10.165 12.883", "O 12.476 1.811 12.801", "O 8.156 5.941 2.578", "O 1.462 2.606 3.456", "O 3.381 4.997 2.628", "O 3.862 3.705 12.949", "O 10.582 4.772 1.938", "O 11.433 8.536 9.926", "O 12.613 12.263 1.127", "O 8.079 5.631 5.926", "O 11.424 3.339 4.636", "O 0.306 5.566 6.180", "O 6.951 0.442 4.043", "O 1.907 8.749 10.611", "O 6.947 1.801 11.713", "O 3.791 8.673 4.614", "O 5.950 5.833 0.906", "O 2.317 10.965 2.927", "O 4.380 0.483 2.825", "O 5.129 12.535 7.087", "O 6.071 2.810 1.811", "O 7.757 10.365 5.538", "O 1.566 8.509 1.815", "O 12.733 6.626 11.932", "O 4.350 2.249 6.737", "O 10.340 1.328 2.434", "O 11.866 7.999 6.990", "O 8.537 3.364 4.188", "O 2.585 0.462 5.278", "O 0.996 4.463 0.858", "O 9.762 11.223 1.824", "O 11.253 4.022 12.212", "O 10.050 8.507 4.518", "O 9.246 3.608 10.214", "O 5.468 3.853 4.572", "O 1.538 3.270 10.952", "O 12.054 10.208 2.905", "O 0.522 6.180 9.132", "O 6.167 8.062 6.548", "O 4.364 7.551 8.856", "O 7.557 11.441 11.855", "O 12.107 3.635 8.982", "O 10.454 5.976 9.880", "O 5.509 6.890 11.306", "O 3.007 11.503 9.885", "O 11.782 7.318 1.755", "O 3.853 10.068 7.351", "O 4.937 11.185 1.055", "O 9.933 0.206 12.368", "O 5.216 11.185 4.626", "O 8.683 6.218 12.511", "O 0.274 2.532 6.530", "O 3.956 1.984 9.857", "O 12.966 0.137 4.182"], "greatest_shear_stress_from_being_held_cubic_GPa": 1.6}, "network_in_r²SCAN": {"percent_of_atoms_by_their_number_of_bonds": {"In": {"4": 3, "5": 53, "6": 42, "7": 3}, "Ga": {"4": 75, "5": 25}, "Zn": {"4": 88, "5": 12}, "O": {"3": 40, "4": 60}}, "bonds'_quartiles_Å": {"In–O": [2.106, 2.157, 2.232], "Ga–O": [1.846, 1.863, 1.896], "Zn–O": [1.941, 1.985, 2.019]}, "percent_of_linked_polyhedra_that_share": {"a corner": 80, "an edge": 19, "a face": 1}, "radius_of_a_cell's_widest_void_to_the_nuclei_Å": 2.5, "Bragg_strength": 0.16, "percent_of_crystal-like_atoms": 1, "mean_Bader_charges_e": {"In": 1.93, "Ga": 1.95, "Zn": 1.3, "O": -1.29}}, "edge_states_in_HSE06": {"highest_filled": {"atoms_that_it_is_spread_over": 8, "percent_on": {"In": 2, "Ga": 1, "Zn": 13, "O": 84}}, "lowest_empty": {"atoms_that_it_is_spread_over": 144, "percent_on": {"In": 30, "Ga": 6, "Zn": 13, "O": 51}}}, "warnings_on_these_values": ["permittivities: soft_polar_mode"], "values": {"gap, in eV": {"r²SCAN": 0.98, "TASK": 1.88, "HSE06": 2.08, "HISS": 2.97, "DD-PBE0": 2.86, "DD-RSH-CAM": 3.69, "G₀W₀ on r²SCAN": 2.44}, "valence edge against a reference at the O atoms, in eV": {"r²SCAN": -10.08, "TASK": -10.57, "HSE06": -10.9, "HISS": -11.92, "DD-PBE0": -11.39, "DD-RSH-CAM": -12.25}, "conduction edge against a reference at the O atoms, in eV": {"r²SCAN": -9.09, "TASK": -8.69, "HSE06": -8.83, "HISS": -8.95, "DD-PBE0": -8.52, "DD-RSH-CAM": -8.56}, "electron's effective mass, in m₀": {"r²SCAN": 0.213, "TASK": 0.273, "HSE06": 0.244}, "optical permittivity ε∞": {"r²SCAN": 4.28, "DD-PBE0": 3.82}, "ions' part of the static permittivity": {"r²SCAN": 9.4}, "density, in g/cm³": {"r²SCAN": 6.15}, "mean In–O bond, in Å": {"r²SCAN": 2.177}, "mean Ga–O bond, in Å": {"r²SCAN": 1.885}, "mean Zn–O bond, in Å": {"r²SCAN": 1.995}, "mean number of bonds of In": {"r²SCAN": 5.44}, "mean number of bonds of Ga": {"r²SCAN": 4.25}, "mean number of bonds of Zn": {"r²SCAN": 4.12}, "mean number of bonds of O": {"r²SCAN": 3.6}}, "ageing_in_r²SCAN": {"trials": 532, "of_which_lowered_the_cell": 2, "lower_forms_taken": 2, "each_cell's_fall_in_energy_eV": [0.23], "like_trials_afterwards_at_random_sites": 24, "falls_of_over_0.04_eV_in_those": []}, "note_on_the_runs": "A run of the ageing, or of its test, holds dozens to hundreds of relaxations, of which only the longest gives the steps and atoms below. A figure in a warning there is one run's.", "run_times": ["anneals by molecular dynamics, and relaxations with a learned potential, and not DFT, 7 runs (168 atoms): 125 to 1,118 s each on one shared H100.", "r²SCAN relaxation of the atoms and the volume, in our DFT code, 2 runs (168 atoms): 9 to 15 s each on one H200.", "r²SCAN relaxations that age the cell, in our DFT code, 2 runs (167 atoms): 613 to 1,213 s each on one H200.", "permittivities by perturbation theory, in r²SCAN and then DD-PBE0, in our DFT code (168 atoms): 174 s on one H200.", "single points in r²SCAN, TASK, HSE06, HISS, DD-PBE0, DD-RSH-CAM, with the search for lower states, in our DFT code (168 atoms): 218 s on one H200.", "G₀W₀ on r²SCAN, in our DFT code (168 atoms): 39 s on one H200.", "effective masses by perturbation theory, in r²SCAN, TASK and HSE06, in our DFT code (168 atoms): 21 s on one H200.", "r²SCAN relaxations that test the cell's ageing, in our DFT code (167 atoms): 111 s on one H200."]}